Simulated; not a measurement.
{"formula": "GaSb", "space_group": "F-43m", "property": "an insulator's quasiparticle gap, with spin–orbit coupling", "method": {"name": "G₀W₀ with spin–orbit coupling, starting from the crystal as relaxed in r²SCAN+rVV10", "program": "dft", "run_in": "G₀W₀ with spin–orbit coupling", "as_run": ["G₀W₀ from r²SCAN, by the DFT code, on the structure that r²SCAN+rVV10 relaxed in the DFT code, with the screening's full dependence on frequency and without phonons. Each band edge is then moved as spin–orbit coupling moves it in r²SCAN."], "by_quantity": ["band gap, least direct gap: G₀W₀ from r²SCAN, plus r²SCAN's shift by spin–orbit coupling"], "in_general": "One step of many-body perturbation theory corrects the band edges, usually r²SCAN's. With elements beyond Ni, each then moves as spin–orbit coupling moves it in r²SCAN. Excitons and phonons are left out. On 23 heavy-atom crystals it missed measured gaps by 0.2 eV on average and 0.9 at worst, mostly too wide. Beyond those, CsF's was 0.8 too narrow. Copper's filled d levels make gaps about 1 eV too narrow, probably partly because our basis is incomplete. The DFT code calculates the quasiparticle levels, and r²SCAN's with and without the coupling. Our own scripts extrapolate the first in plane waves and k-points, interpolate them onto the crystal's denser bands, and add the coupling's effect.", "caveats": ["No parameter was fitted to measurement, but r²SCAN is G₀W₀'s usual start here because it came nearest to measured gaps in tests, which may have included this crystal."]}, "notes": ["G₀W₀ from r²SCAN, by the DFT code, on the structure that r²SCAN+rVV10 relaxed in the DFT code, with the screening's full dependence on frequency and without phonons. Each band edge is then moved as spin–orbit coupling moves it in r²SCAN."], "values": {"band_gap_by_G₀W₀_plus_r²SCAN's_shift_by_spin–orbit_coupling_in_eV": 0.7, "least_direct_gap_by_G₀W₀_plus_r²SCAN's_shift_by_spin–orbit_coupling_in_eV": 0.7, "excess_of_the_least_direct_gap_over_the_band_gap_by_G₀W₀_plus_r²SCAN's_shift_by_spin–orbit_coupling_in_eV": 0}, "structure": {"cell": {"a": 6.104}, "sites": [["Ga", "4a", 0, 0, 0], ["Sb", "4c", 0.25, 0.25, 0.25]], "relaxed_in": "r²SCAN+rVV10", "starting_structure": "a calculated one from the Materials Project"}, "notes_on_the_results": {"notes": ["Band gap in G₀W₀, with spin–orbit coupling: 0.70 eV, direct, at Γ. Without the coupling the band gap is 0.92 eV. The steps and the error that follow are of that gap.", "In r²SCAN without rVV10, G₀W₀'s two edge states lie 0.52 eV apart. With bare exact exchange in place of r²SCAN's exchange and correlation they would lie 5.2 eV apart, so screening takes back 4.3 eV. The quasiparticles' weights Z are 0.76 at the top and 0.77 at the bottom.", "Convergence: 343 k-points, with the screening and the empty bands cut off at 100 eV, give an unconverged 1.00 eV. Extrapolating the mesh, from 128 and 343 points, changes that by +0.05 eV. Extrapolating the basis, by runs with harder PAW files and cutoffs of up to 600 eV on a coarser mesh, changes it by −0.13 eV. The numerical error is about ±0.07 eV, mostly from the basis."], "on_the_method": {"caveats": ["The numerical error is about ±0.07 eV, mostly from the basis."], "uncertainty_of_the_calculation": {"band gap": "0.07 eV"}}}, "run_times": {"this_calculation": ["G₀W₀@r²SCAN quasiparticle energies with their ground state, 6 runs (2 atoms): from 4 s (2×2×2 k-mesh, 143 bands, 100 eV screening cutoff) to 8.7 min (2×2×2 k-mesh, 1,919 bands, 600 eV screening cutoff) on 4 vCPUs (Intel Xeon), summing to 17 min.", "r²SCAN+rVV10 single point with band energies (2 atoms, 7×7×7 k-mesh, bands at 25 k-points): 3 s on 4 vCPUs (Intel Xeon).", "r²SCAN single point, 2 runs (2 atoms): 2 s (6×6×6 k-mesh) and 2 s (9×9×9 k-mesh) on 4 vCPUs (Intel Xeon).", "r²SCAN single point with band energies, 2 runs (2 atoms, 7×7×7 k-mesh): 2 s (bands at 9 k-points) and 3 s (bands at 83 k-points) on 4 vCPUs (Intel Xeon).", "r²SCAN+SOC single point with band energies (2 atoms, 7×7×7 k-mesh, with a search for the band edges over many further k-points): 11 s on 4 vCPUs (Intel Xeon).", "Together these used 69 vCPU-minutes."]}}